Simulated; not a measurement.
{"formula": "C9H8ClNO3", "space_group": "P-1", "property": "orbital make-up of the electronic states", "method": {"name": "r²SCAN+rVV10, with Löwdin's projections of the states", "program": "our DFT code", "known_error": "In our tests on 61 crystals, our DFT code and VASP agreed within 0.05 eV on a centre and 1 point on a share nine times in ten, but another choice of orbitals often changes a share by 10 to 60% of itself, and typically moves a centre by 0.1 eV, or by 0.3 for an early metal's d and 0.7 for a metal's p."}, "notes": ["Our DFT code projects the states on free atoms' orbitals, made orthogonal by Löwdin's method, and our own script averages over energy, so counts and shares are approximate.", "A shell's centre is the mean energy of the middle 80% of its filled states, over all its element's atoms, and its marks are the means around their 10% and 90% points. Its count includes its share of the bonds, so a formally empty shell has one too.", "What a shell has below the lowest energy that is counted, as in the 2s bands of N, O and F, is left out, so its count can be short.", "Energies are from the valence-band top, and states are counted down to −12 eV. A shell may have gaps between its marks, so its centre is a mean and needn't be a level. Weight in a distant band can pull a mark far out, and the centre too.", "The shares of the highest filled and the lowest empty state are means over any states that are degenerate with them. Those within 0.3 eV can differ, since a flatter band nearby can outweigh that state.", "The rest of the states lies in shells that aren't named, such as most elements' outer s, or in no orbital, as between the atoms.", "The remaining notes are on the crystal's structure and ground state.", "In a crystal of molecules, the gap in r²SCAN+rVV10 was typically 35 to 45% narrower than by G₀W₀ in our tests."], "structure": {"cell": {"a": 6.787, "b": 7.27, "c": 10.597, "alpha": 98.09, "beta": 92.6, "gamma": 118.2}, "sites": [["C", "2i", 0.008, 0.137, 0.3167], ["C", "2i", 0.069, 0.2459, 0.443], ["C", "2i", 0.1331, 0.0484, 0.2624], ["C", "2i", 0.2568, 0.2671, 0.5165], ["C", "2i", 0.299, 0.521, 0.0893], ["C", "2i", 0.3221, 0.3771, 0.6506], ["C", "2i", 0.3218, 0.07, 0.3351], ["C", "2i", 0.3842, 0.1789, 0.4608], ["C", "2i", 0.3931, 0.737, 0.0524], ["H", "2i", 0.0313, 0.6878, 0.5152], ["H", "2i", 0.083, 0.9616, 0.1643], ["H", "2i", 0.141, 0.8827, 0.7387], ["H", "2i", 0.1581, 0.4927, 0.144], ["H", "2i", 0.2388, 0.4014, 0.0014], ["H", "2i", 0.3068, 0.9187, 0.9793], ["H", "2i", 0.4211, 0.0013, 0.2938], ["H", "2i", 0.4685, 0.803, 0.4827], ["O", "2i", 0.236, 0.7748, 0.0068], ["O", "2i", 0.4039, 0.1387, 0.9355], ["O", "2i", 0.467, 0.4987, 0.158], ["N", "2i", 0.4875, 0.3863, 0.7187], ["Cl", "2i", 0.1668, 0.4935, 0.7146]], "relaxed_in": "r²SCAN+rVV10", "starting_structure": "a measured one from the Crystallography Open Database"}, "values": {"filled_shells": {"C 2p": {"electrons_per_atom": 2.7, "centre_eV": -4.95, "lower_mark_eV": -9.3, "upper_mark_eV": -1.0}, "H 1s": {"electrons_per_atom": 0.6, "centre_eV": -5.87, "lower_mark_eV": -10.0, "upper_mark_eV": -2.9}, "O 2p": {"electrons_per_atom": 4.5, "centre_eV": -4.85, "lower_mark_eV": -9.1, "upper_mark_eV": -1.7}, "N 2p": {"electrons_per_atom": 3.2, "centre_eV": -3.99, "lower_mark_eV": -8.6, "upper_mark_eV": -0.8}, "Cl 3p": {"electrons_per_atom": 5.1, "centre_eV": -3.26, "lower_mark_eV": -7.1, "upper_mark_eV": -1.7}}, "shares_within_0.3_eV_of_the_valence_band_top_percent": {"C 2p": 51, "O 2p": 25, "N 2p": 18, "Cl 3p": 3, "H 1s": 1, "the rest": 2}, "shares_within_0.3_eV_of_the_conduction_band_bottom_percent": {"C 2p": 64, "N 2p": 23, "O 2p": 4, "Cl 3p": 2, "H 1s": 1, "the rest": 5}, "shares_of_the_highest_filled_state_percent": {"C 2p": 47, "O 2p": 28, "N 2p": 21, "Cl 3p": 2, "H 1s": 1, "the rest": 2}, "shares_of_the_lowest_empty_state_percent": {"C 2p": 63, "N 2p": 22, "O 2p": 5, "Cl 3p": 2, "H 1s": 2, "the rest": 6}}, "ground_state": {"method": "r²SCAN+rVV10", "program": "our DFT code", "energy_above_hull_meV_per_atom": 342, "magnetic_order": "none"}, "run_times": {"this_property": ["Our DFT code, r²SCAN+rVV10 single point with density of states (44 atoms, 48 k-points, 486-point k-mesh for the density of states): 1.8 min on 16 vCPUs (Intel Xeon)."]}}